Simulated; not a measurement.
{"formula": "MoPd2Au", "space_group": "R-3m", "property": "relaxed structure and formation energy", "method": {"name": "r²SCAN", "program": "dft", "known_error": "On alloys and other crystals with few anions or none in our tests, it missed measured formation enthalpies by 0.05 eV per atom and volumes by 1.5% on average. Its competing phases and elements may have used any of our builds. Put on one zero, their energies agreed within 0.13 meV per atom in nine of ten, but about one magnetic run in fifty ended in another state."}, "notes": ["A learned potential took the relaxation's first steps, and DFT finished it. No distortion of lower symmetry was looked for, except any that an order of spins or orbitals brings, so the crystal may be unstable against one.", "The values with spin–orbit coupling rest on a further run, with no atom moved. All the others leave it out.", "The hull is built from a list of measured and predicted phases of these elements, in the same method. Most of those were relaxed by a learned potential and then loosely by DFT, which in a few left the potential's cell as it was.", "In our tests the cohesive energies of 22 transition metals missed by 0.4 eV per atom on average, and a compound carries its elements' errors in proportion.", "The states at the Fermi level are averaged over about 0.1 eV.", "The formation energy is relative to bcc Mo, fcc Pd (ferromagnetic in r²SCAN, unlike the real metal; the moments lower that metal by about 10 meV per Pd atom) and fcc Au.", "Our list of phases has no other structure of this formula, so none was compared."], "structure": {"cell": {"a": 2.797, "c": 27.738}, "sites": [["Mo", "3a", 0, 0, 0], ["Pd", "6c", 0, 0, 0.2539], ["Au", "3b", 0, 0, 0.5]], "relaxed_in": "r²SCAN", "before_relaxation": {"source": "a calculated one from the Alexandria database", "space_group": "R-3m", "cell": {"a": 2.826, "c": 27.894}, "sites": [["Mo", "3a", 0, 0, 0], ["Pd", "6c", 0, 0, 0.2541], ["Au", "3b", 0, 0, 0.5]]}}, "values": {"formation_energy_eV_per_atom": -0.027, "energy_above_hull_meV_per_atom": 58, "cohesive_energy_eV_per_atom": 4.34, "band_gap_eV": 0.0, "states_at_fermi_level_per_eV_per_atom": 1.0, "unenhanced_sommerfeld_coefficient_mJ_per_K2_per_mol_of_atoms": 2.35, "density_g_per_cm3": 13.41, "volume_Å3_per_atom": 15.66, "magnetic_order": "none", "formation_energy_with_spin_orbit_eV_per_atom": -0.029, "band_gap_with_spin_orbit_eV": 0.0, "states_at_fermi_level_with_spin_orbit_per_eV_per_atom": 0.99, "dimensions_of_bonding": 3, "is_polar": false, "nearest_neighbours_Å": {"Mo–Pd": 2.73, "Au–Au": 2.8}, "neighbours": {"Mo": "6 Pd at 2.73 Å and 6 Mo at 2.80 Å [cuboctahedron]", "Pd": "3 Mo at 2.73 Å, 6 Pd at 2.80 Å and 3 Au at 2.91 Å [cuboctahedron]", "Au": "6 Au at 2.80 Å and 6 Pd at 2.91 Å [cuboctahedron]"}, "lowest_mixture_of_other_formulas": [{"formula": "PdAu", "space_group": "I4_1/amd", "share_of_atoms": 0.5, "formation_energy_eV_per_atom": -0.111, "structure_is_from": "our own calculations"}, {"formula": "MoPd2", "space_group": "Immm", "share_of_atoms": 0.375, "formation_energy_eV_per_atom": -0.079, "structure_is_from": "the Materials Project"}, {"formula": "Mo", "share_of_atoms": 0.125}], "energy_above_that_mixture_meV_per_atom": 58}, "notes_on_the_results": {"notes": ["No lower state came from starting with parallel or opposed spins."]}, "run_times": {"relaxation_and_ground_state": ["The learned potential PET-MAD, first guess at the structure, which DFT may not use (4 atoms): 7 s on 4 vCPUs (AMD EPYC).", "r²SCAN single point, 11 runs: from 5 s (4 atoms, 128 k-points, spin-polarised) to 19 s (8 atoms, 361 k-points, spin-polarised, light settings) on 4 vCPUs (Intel Xeon), summing to 1.7 min.", "r²SCAN single point, 4 runs (8 atoms, 392 k-points, spin-polarised, light settings): 9 to 14 s each on 16 vCPUs (Intel Xeon), summing to 45 s.", "r²SCAN relaxation (4 atoms, 675 k-points, 5 steps): 8 s on 4 vCPUs (Intel Xeon).", "r²SCAN relaxation (4 atoms, 3,456 k-points, 5 steps): 16 s on 16 vCPUs (Intel Xeon).", "r²SCAN single point with band energies (4 atoms, 784 k-points, bands at 338 k-points): 13 s on 4 vCPUs (Intel Xeon).", "r²SCAN single point with density of states (4 atoms, 2,646 k-points): 19 s on 4 vCPUs (Intel Xeon).", "r²SCAN+SOC single point with density of states (4 atoms, 2,646 k-points): 24 s on 16 vCPUs (Intel Xeon).", "Together these used 33 vCPU-minutes."]}}